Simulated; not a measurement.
{"formula": "TiRh5Zn2", "space_group": "I4/mmm", "property": "orbital make-up of the electronic states", "method": {"name": "r²SCAN, with Löwdin's projections of the states", "program": "our DFT code", "known_error": "In our tests on 61 crystals, our DFT code and VASP agreed within 0.05 eV on a centre and 1 point on a share nine times in ten, but another choice of orbitals often changes a share by 10 to 60% of itself, and typically moves a centre by 0.1 eV, or by 0.3 for an early metal's d and 0.7 for a metal's p."}, "notes": ["Our DFT code projects the states on free atoms' orbitals, made orthogonal by Löwdin's method, and our own script averages over energy, so counts and shares are approximate.", "A shell's centre is the mean energy of the middle 80% of its filled states, over all its element's atoms, and its marks are the means around their 10% and 90% points. Its count includes its share of the bonds, so a formally empty shell has one too.", "In our tests against measurement (in arXiv:1505.05245 and arXiv:2007.11150), r²SCAN put the d states of Zn and Cd 1.6 to 3.2 eV too high.", "Energies are from the Fermi level, and states are counted down to −12 eV, or −17 for Ti 3d and Zn 3d. A shell may have gaps between its marks, so its centre is a mean and needn't be a level. Weight in a distant band can pull a mark far out, and the centre too.", "Densities of states are of both spins, and are converged to about 5%, except beside narrow peaks and in dips. Those at the Fermi level are averaged over about 0.1 eV, so beside a steep edge they take in its tail.", "The rest of the states lies in shells that aren't named, such as most elements' outer s, or in no orbital, as between the atoms. Most metals' empty p shells aren't projected on, so their neighbours' counts and shares take in part of that weight."], "values": {"filled_shells": {"Ti 3d": {"electrons_per_atom": 2.7, "centre_eV": -2.45, "lower_mark_eV": -4.7, "upper_mark_eV": -0.6}, "Rh 4d": {"electrons_per_atom": 8.4, "centre_eV": -2.63, "lower_mark_eV": -4.8, "upper_mark_eV": -0.7}, "Zn 3d": {"electrons_per_atom": 10.0, "centre_eV": -7.1, "lower_mark_eV": -7.5, "upper_mark_eV": -6.2}}, "states_at_the_fermi_level_per_eV_per_atom": 0.47, "mean_states_per_eV_per_atom_in_ranges_from_the_fermi_level": {"−1.5 to 0 eV": 1.1, "−0.3 to 0 eV": 0.54, "0 to 0.3 eV": 0.53, "0 to 1.5 eV": 0.54}, "shares_at_the_fermi_level_percent": {"Rh 4d": 68, "Ti 3d": 12, "Zn 3d": 1, "the rest": 20}, "states_at_the_fermi_level_per_eV_per_atom_of_its_element": {"Ti 3d": 0.44, "Rh 4d": 0.51, "Zn 3d": 0.014}}, "structure": {"cell": {"a": 3.95, "c": 14.017}, "sites": [["Ti", "2a", 0, 0, 0], ["Rh", "2b", 0, 0, 0.5], ["Rh", "8g", 0, 0.5, 0.1279], ["Zn", "4e", 0, 0, 0.2495]], "relaxed_in": "r²SCAN", "starting_structure": "a calculated one from the Alexandria database"}, "ground_state": {"method": "r²SCAN", "program": "our DFT code", "energy_above_hull_meV_per_atom": 39, "magnetic_order": "none"}, "notes_on_the_results": {"notes": ["Within 1.5 eV of the Fermi level the density of states, per eV and atom and averaged over about 0.1 eV, is highest (1.52) at −0.95 eV. Within 1.5 eV of the Fermi level it is lowest (0.31) at +1.45 eV."]}, "run_times": {"this_property": ["Our DFT code, r²SCAN single point with density of states (8 atoms, 9×9×9 k-mesh, 17×17×17 k-mesh for the density of states): 18 s on 16 vCPUs (AMD EPYC)."]}}